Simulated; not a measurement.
{"material": "amorphous Hf₅₀Lu₃₈Al₁₂ oxynitride with 50% N", "nominal_atomic_percent": {"Al": 5.0, "Hf": 20.83, "Lu": 15.83, "N": 29.17, "O": 29.17}, "how_its_cells_were_made": "The learned potential PET-MAD-S 1.6 cooled 6 melts of about 99 atoms (starting temperature 4400 to 4500 K) at 97 to 300 K/ps, with its pressure corrected to DFT's, to 45% of their starting temperature, and then to 300 K in a few ps. VASP, in r²SCAN+rVV10 without spin, then relaxed each glass's atoms and volume at 0 K. Springs kept the hot anions from pairing. So fast a quench leaves more disorder than a real glass has, and the composition may really crystallise or unmix.", "cell": "Number 3 of 6. One cell's values scatter about the glass's.", "atoms_in_the_cell": {"Al": 5, "Hf": 20, "Lu": 15, "N": 28, "O": 28}, "structure": {"method": "A learned potential's quench, last relaxed in r²SCAN+rVV10 by our DFT code.", "cubic_cell_side_angstrom": 10.991, "positions_angstrom": {"Al": [[9.44, 4.43, 9.72], [10.36, 8.52, 1.77], [5.74, 0.33, 8.29], [9.83, 8.64, 9.33], [7.18, 10.01, 9.91]], "Hf": [[6.44, 1.76, 5.74], [3.96, 3.85, 4.09], [4.11, 10.98, 10.53], [2.48, 1.07, 5.14], [6.99, 5.36, 4.88], [9.54, 0.82, 9.97], [1.11, 3.29, 3.2], [3.27, 9.21, 7.66], [3.97, 2.79, 7.62], [3.14, 5.89, 8.68], [9.52, 2.84, 5.14], [1.46, 2.34, 10.84], [6.22, 4.98, 8.19], [6.38, 8.03, 7.67], [0.26, 6.09, 4.04], [7.43, 10.62, 2.16], [4.3, 1.04, 2.44], [9.27, 5.97, 7.23], [6.92, 2.56, 2.82], [4.39, 7.84, 10.66]], "Lu": [[5.24, 9.86, 4.82], [7.23, 5.44, 0.13], [10.35, 10.97, 3.58], [1.09, 0.32, 7.99], [9.67, 3.14, 1.35], [0.49, 6.11, 0.31], [5.64, 7.22, 2.83], [0.75, 3.61, 7.72], [3.43, 6.69, 5.48], [6.52, 2.22, 10.36], [8.66, 10.54, 7.01], [1.18, 10.0, 0.14], [8.51, 8.31, 4.46], [2.53, 8.95, 2.97], [0.45, 8.36, 6.32]], "N": [[5.37, 9.56, 9.34], [2.06, 4.77, 4.25], [3.44, 9.25, 0.88], [7.46, 0.56, 8.91], [9.91, 6.84, 5.38], [4.66, 1.52, 9.2], [5.07, 6.75, 8.86], [7.47, 3.43, 4.52], [2.45, 10.31, 9.3], [10.69, 8.34, 10.91], [2.35, 7.35, 7.49], [5.36, 0.22, 6.57], [10.24, 10.37, 8.67], [9.93, 4.1, 6.63], [8.09, 5.38, 9.02], [9.05, 9.44, 2.67], [7.16, 6.29, 6.72], [10.98, 1.05, 0.47], [8.45, 1.29, 5.88], [3.44, 10.75, 3.8], [4.16, 2.48, 5.51], [5.1, 5.54, 4.34], [0.43, 1.77, 4.56], [0.11, 6.92, 2.29], [0.89, 3.75, 1.11], [6.16, 0.81, 3.69], [5.78, 0.59, 0.87], [2.06, 10.18, 6.38]], "O": [[10.05, 9.78, 5.39], [0.0, 5.03, 9.16], [6.48, 9.11, 3.19], [8.9, 2.78, 10.17], [0.24, 2.08, 9.05], [4.77, 8.36, 6.48], [5.82, 4.23, 10.04], [4.13, 8.03, 3.98], [2.13, 2.0, 7.05], [10.25, 7.58, 7.99], [7.97, 8.64, 9.07], [4.13, 4.87, 7.17], [5.81, 6.98, 0.75], [2.76, 6.61, 10.56], [6.14, 3.13, 7.34], [2.58, 3.84, 8.98], [0.67, 9.78, 2.3], [10.19, 4.07, 3.43], [8.69, 1.39, 2.53], [7.57, 6.56, 3.46], [7.34, 9.08, 6.14], [2.92, 1.21, 0.71], [8.29, 10.5, 0.21], [4.99, 3.05, 2.49], [1.58, 7.56, 4.65], [7.43, 3.56, 1.17], [9.46, 5.12, 0.39], [2.77, 2.23, 3.25]]}}, "density": {"method": "The volume that VASP's r²SCAN+rVV10 gave after the learned potential's quench.", "known_error": "It was 4% from the measured density (root mean square) in 45 oxide glasses and dense films.", "g_per_cm3": 8.97}, "thermal_conductivity": {"method": "Calculated by the harmonic theory of Allen and Feldman, in r²SCAN+rVV10 without spin, by our plane-wave PAW DFT code. That relaxed the cell's atoms again at its volume, to 0.003 eV/Å, and found its force constants by perturbation theory, at 500 eV and Γ. They were interpolated to 4×4×4 wavevectors, with the long-ranged forces of the Born charges. A mode's diffusivity sums its couplings to the others by the heat flux, and we gave that sum's delta function a Gaussian's standard deviation of 1.2 meV, which is four spacings of the lower half of the modes. The modes have Bose–Einstein statistics, and the structure is frozen at every temperature. Anharmonicity, the long free paths of sound waves, any electrons' heat and a film's interfaces are left out.", "known_error": "It usually reads low, and it failed its check on films. For about 55 bulk oxide glasses at room temperature, it gave a median 0.8 of the measured value, and 0.65 to 1.1 for eight in ten. About a quarter of those were measured as diffusivities, which we multiplied by our own heat capacities. For 19 oxide and nitride films the median was 0.8 too, but that range was 0.5 to 1.6, and it predicted the changes between one laboratory's films no better than assuming none. In–Zn and In–Ga–Zn oxides read 0.45 to 0.75, and no oxide of Hf or Zr could be checked. Other temperatures are nearly unchecked, and the cold values can be much lower still, as Si₃N₄'s was at 100 K.", "at_300_k_w_per_m_k": 0.697, "along_x_y_and_z_at_300_k_w_per_m_k": [0.727, 0.698, 0.666], "by_temperature_w_per_m_k": {"100 K": 0.368, "150 K": 0.484, "200 K": 0.577, "250 K": 0.646, "300 K": 0.697, "400 K": 0.761, "500 K": 0.797, "600 K": 0.819}}, "dielectric_response": {"method": "Perturbation theory in r²SCAN+rVV10 by our DFT code, on a shifted 2×2×2 mesh, with the ions' part from the harmonic modes at Γ. One soft mode can dominate that part in a cell.", "known_error": "These weren't themselves checked against measurements. In 356 oxide cells both constants were a median 2% above those of a method in VASP, whose static constant erred by about 25% against measured oxides. That one was 1.6 to 1.8 times too high for five of nine films with much La or Zr, and only 0.4 to 0.6 of the four highest measured constants, those of Nb₂O₅, SrTa₂O₆, LaLuO₃ and a bismuth borate.", "electronic_dielectric_constant": 5.26, "static_dielectric_constant": 19.4, "mean_born_charges_e": {"Al": 2.65, "Hf": 4.49, "Lu": 3.63, "N": -3.1, "O": -2.53}}, "notes_on_the_results": {"remarks": ["1 of the 6 melts showed Bragg peaks at first, and ended amorphous only when cooled again, faster."]}, "run_times": ["r²SCAN+rVV10 relaxation, perturbation theory with a field and Allen–Feldman sums in our DFT code (96 atoms): 872 s on 16 vCPUs (AMD EPYC)."]}